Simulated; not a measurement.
{"formula": "La3YBi5", "space_group": "P6_3/mcm", "property": "electric field gradients and quadrupole couplings", "method": {"name": "r²SCAN+rVV10", "program": "dft", "known_error": "In our tests on 74 crystals, 83 quadrupole couplings of various elements lay typically 10% from the measured ones, and within 25% four times in five, though small ones can be far off."}, "notes": ["The gradients are for atoms at rest. Vzz is the tensor's principal value of largest size. A coupling is the size of eQVzz/h, for the isotope's tabulated quadrupole moment Q (Stone, IAEA, INDC(NDS)-0833, 2021, and for Bi arXiv:2503.19488). A site's number counts its element's sites in the structure's order. The gradients are calculated with harder PAW data than usual, which can change the gradients at elements other than Bi by about a tenth.", "Spin–orbit coupling is left out, which can move the gradients at and beside Bi. In our tests it moved some heavy elements' by next to nothing, and Bi's in Bi₂Se₃ by over half."], "caution": "Some of these results are doubtful; see the notes after them.", "structure": {"cell": {"a": 9.871, "c": 6.683}, "sites": [["La", "6g", 0.3827, 0, 0.25], ["Y", "2b", 0, 0, 0], ["Bi", "4d", "1/3", "2/3", 0], ["Bi", "6g", 0.7312, 0, 0.25]], "relaxed_in": "r²SCAN+rVV10", "starting_structure": "a guess, made by putting other elements into another crystal's structure, and relaxing or resizing it with learned potentials"}, "values": {"sites": {"La": {"Vzz_1e21_V_per_m2": -3.02, "asymmetry": 0.69, "isotope": "139La", "quadrupole_coupling_size_MHz": 15.1, "highest_NQR_line_MHz": 3.06}, "Y": {"Vzz_1e21_V_per_m2": 0.18, "asymmetry": 0.0}, "Bi1": {"Vzz_1e21_V_per_m2": 76.5, "asymmetry": 0.0, "Vzz_axis": "along c (towards a neighbouring Bi)", "isotope": "209Bi", "quadrupole_coupling_size_MHz": 781, "highest_NQR_line_MHz": 130}, "Bi2": {"Vzz_1e21_V_per_m2": -11.0, "asymmetry": 0.31, "Vzz_axis": "at right angles to c (towards a neighbouring La)", "isotope": "209Bi", "quadrupole_coupling_size_MHz": 112, "highest_NQR_line_MHz": 18.5}}}, "ground_state": {"method": "r²SCAN+rVV10", "program": "dft", "energy_above_hull_meV_per_atom": 38, "magnetic_order": "none"}, "notes_on_the_results": {"notes": ["At Bi2, a coarser mesh of k-points changes the gradient by 6%.", "By Löwdin's projections, Bi1's p orbital along the axis of Vzz holds 0.96 electrons, and the two across it 1.27 each on average; Bi2's p orbital along the axis of Vzz holds 1.25 electrons, and the two across it 1.21 each on average. These counts move charge from anions to cations, so they compare only between sites with like neighbours, and to about 0.03 electron. In our tests such counts followed large changes of a gradient, but not always those of about 10%.", "At La and Y, a coarser mesh of k-points may change the gradient by up to a quarter, or by 0.04 × 10²¹ V/m² where it is small."]}, "run_times": {"this_property": ["r²SCAN+rVV10 single point with electric field gradients, 2 runs (18 atoms, 800 eV cutoff): 42 s (200 k-points) and 64 s (490 k-points) on 16 vCPUs (AMD EPYC).", "r²SCAN+rVV10 single point (18 atoms, 200 k-points): 27 s on 16 vCPUs (AMD EPYC).", "Together these used 35 vCPU-minutes."]}}